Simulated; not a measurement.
{"formula": "BaWO4", "space_group": "I4_1/a", "property": "the optical frequencies, with the atoms that move in each", "method": {"name": "lattice dynamics at Γ, starting from the crystal as relaxed in revPBE+D3", "program": "our DFT code", "run_in": "revPBE+D3", "as_run": ["Our DFT code calculated the vibrations at Γ by perturbation theory in revPBE+D3, for the relaxed crystal."], "in_general": "The harmonic frequencies at the zone centre of the primitive cell are calculated in the ground state's own method and magnetic order, for a metal or an insulator. They leave out the longitudinal shift, anharmonicity and the rest of the zone, so they can't show that a crystal is stable. Against 15 or more crystals' measurements, r²SCAN's and HSE06's highest frequency was typically 2 or 3% off, more if soft. Our DFT code gives the force constants, or VASP the forces on displaced atoms, from which our own scripts take them. The scripts impose the crystal's symmetry and the acoustic sum rule, and find the modes."}, "notes": ["Our DFT code calculated the vibrations at Γ by perturbation theory in revPBE+D3, for the relaxed crystal."], "structure": {"origin_choice": 2, "cell": {"a": 5.662, "c": 12.792}, "sites": [["Ba", "4a", 0, 0.25, 0.125], ["W", "4b", 0, 0.25, 0.625], ["O", "16f", 0.1237, 0.0176, 0.7033]], "relaxed_in": "revPBE+D3", "starting_structure": "a calculated one from the Materials Project"}, "values": {"lowest_optical_vibration_at_Γ_in_cm⁻¹": 64, "highest_vibration_at_Γ_without_the_longitudinal_shift_in_cm⁻¹": 909}, "notes_on_the_results": {"notes": ["Optical vibrations at Γ in cm⁻¹, each with the element that has the largest share of its kinetic energy: 64 (73% W), 75 (×2, 44% Ba), 96 (×2, 53% Ba), 98 (×2, 44% Ba), 107 (64% Ba), 123 (88% Ba), 127 (×2, 65% O), 151 (100% O), 185 (×2, 89% O), 205 (100% O), 260 (90% O), 291 (×2, 88% O), 316 (99% O), 320 (100% O), 338 (96% O), 341 (×2, 93% O), 368 (99% O), 373 (100% O), 778 (×2, 88% O), 784 (89% O), 788 (×2, 88% O), 812 (87% O), 908 (100% O), 909 (100% O). In a polar crystal these are the transverse frequencies.", "Each element's frequency in cm⁻¹, if one of its atoms moved in every primitive cell, all in step, with the other atoms held, as a root mean square over sites and directions: Ba 96, W 298 and O 504. The root mean square of all the frequencies at Γ, with the three acoustic ones as zero, is 431 cm⁻¹."]}, "run_times": {"this_calculation": ["Our DFT code, revPBE+D3 DFPT Γ-point phonons with their ground state (12 atoms, 4×4×4 k-mesh): 27 s on 16 vCPUs (Intel Xeon)."]}}